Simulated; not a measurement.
{"formula": "BiMn2O6", "space_group": "P-31m", "property": "Bader charges", "method": {"name": "r²SCAN+U (U = 1.7 eV on Mn), with Bader's analysis of the density", "program": "our DFT code", "known_error": "In our tests on over 100 crystals, our DFT code's and VASP's mean charges of an element differed by 0.01 e in the median, and by about 0.3 e at most, in perchlorates, where our DFT code's match a calculation with all the electrons."}, "notes": ["Sites are numbered by element in the order of the structure's list, and are given only where an element's atoms differ by 0.05 e or more.", "A Bader charge is not an oxidation state: in a salt it's usually smaller, and in an alloy it also counts how the atoms share the space.", "Our own script averages the atoms' charges, and gives any maximum of the density on a bond between two like atoms of a non-metal or metalloid to those atoms.", "The values leave out spin–orbit coupling.", "The remaining notes are on the crystal's structure and ground state.", "In our tests on oxides, the gap in r²SCAN with a U missed measured ones by 0.5 eV on average, and was about as often too wide as too narrow.", "r²SCAN+U can choose the wrong magnetic order, or give one to a crystal that really has none."], "caution": "The crystal's structure or ground state is in some doubt; see the notes after the results.", "values": {"mean_charges_e": {"Bi": 2.39, "Mn": 2.02, "O": -1.07}, "charges_of_unlike_sites_e": {"Bi1": 2.16, "Bi2": 2.61}, "mean_basin_volumes_Å3": {"Bi": 15.0, "Mn": 6.5, "O": 12.0}}, "structure": {"cell": {"a": 4.956, "c": 9.423}, "sites": [["Bi", "1a", 0, 0, 0], ["Bi", "1b", 0, 0, 0.5], ["Mn", "4h", "1/3", "2/3", 0.2579], ["O", "6k", 0.3538, 0, 0.3701], ["O", "6k", 0.3807, 0, 0.8508]], "relaxed_in": "r²SCAN+U (U = 1.7 eV on Mn)", "starting_structure": "a calculated one from the Alexandria database"}, "ground_state": {"method": "r²SCAN+U", "program": "our DFT code", "energy_above_hull_meV_per_atom": 0, "magnetic_order": "antiferromagnetic"}, "notes_on_the_results": {"notes": ["The remaining notes are on the crystal's structure and ground state.", "The crystal's relaxation began in space group P-31m with 9 atoms in the primitive cell, and didn't keep that symmetry.", "Against the structure on which the magnetic orders were first compared, the lowest one's relaxation shifts atoms by up to 0.12 Å.", "The ground state's band edges weren't searched for again with spin–orbit coupling, so its gap with that may be too wide."]}, "run_times": {"this_property": ["Our DFT code, r²SCAN+U single point with Bader charges (36 atoms, 300 k-points, spin-polarised): 79 s on 16 vCPUs (AMD EPYC)."]}}